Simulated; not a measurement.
{"formula": "Bi2ZnB2O7", "space_group": "Pba2", "property": "the elastic constants, and the bulk, shear and Young's moduli", "method": {"name": "small strains, starting from the crystal as relaxed in revTPSS", "program": "VASP 6.6.1", "run_in": "revTPSS", "as_run": ["VASP strained the relaxed crystal, in revTPSS."], "in_general": "The cell is strained slightly along each independent direction, its atoms are relaxed, and the elastic constants are read from the stresses, in the ground state's own method and magnetic order. The moduli are Hill's means for a dense polycrystal at 0 K. They say how a perfect crystal gives at first, and nothing of when it yields or breaks. Our DFT code, VASP or ABINIT gives the forces and stresses, and our own scripts fit the constants to them. Outside our DFT code they also relax the atoms, and they correct VASP's stress for its cutoff."}, "notes": ["VASP strained the relaxed crystal, in revTPSS."], "structure": {"cell": {"a": 10.856, "b": 10.989, "c": 4.917}, "sites": [["Bi", "4c", 0.0134, 0.1854, 0], ["Bi", "4c", 0.1784, 0.5296, -0.004], ["Zn", "4c", 0.2413, 0.2574, 0.5096], ["B", "4c", 0.0142, 0.6277, 0.4524], ["B", "4c", 0.1161, 0.9795, 0.4989], ["O", "2a", 0, 0, 0.6244], ["O", "2b", 0, 0.5, 0.359], ["O", "4c", 0.0208, 0.6402, 0.749], ["O", "4c", 0.0874, 0.2983, 0.3288], ["O", "4c", 0.1288, 0.6739, 0.3084], ["O", "4c", 0.1344, 0.0206, 0.2417], ["O", "4c", 0.1977, 0.915, 0.6501], ["O", "4c", 0.1997, 0.1728, 0.8434]], "relaxed_in": "revTPSS", "starting_structure": "a measured one from the Crystallography Open Database"}, "values": {"bulk_modulus_in_GPa": 99, "shear_modulus_in_GPa": 45, "Young's_modulus_in_GPa": 117}, "notes_on_the_results": {"notes": ["Elastic constants in GPa (atoms relaxed under strains of about 1%, x along a and y in the plane of a and b): C₁₁ = 165, C₁₂ = 65.8, C₁₃ = 69.3, C₂₂ = 126, C₂₃ = 85.8, C₃₃ = 168, C₄₄ = 54.3, C₅₅ = 53.6, C₆₆ = 43.7.", "A polycrystal, by Hill's mean: bulk modulus 99.1 GPa, shear modulus 44.8 GPa, Young's modulus 117 GPa, Poisson's ratio 0.30."]}, "run_times": {"this_calculation": ["The learned potential PET-OMat, finite-difference Hessian to precondition DFT's relaxation, 7 runs (48 atoms): 17 to 34 s each on 4 vCPUs, summing to 3.4 min.", "VASP, revTPSS relaxation in a fixed cell for the elastic constants, 6 runs (48 atoms, 32 k-points): from 19 min (3 steps) to 2.5 h (9 steps) on 32 vCPUs, summing to 4.7 h.", "VASP, revTPSS relaxation in a fixed cell for the elastic constants (48 atoms, 32 k-points, 4 steps): 46 min on 16 vCPUs (AMD EPYC).", "Together these used 163 vCPU-hours."]}}